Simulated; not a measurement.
{"formula": "BaCuFeF7", "space_group": "Cc", "property": "effective masses", "method": {"name": "r²SCAN+U without spin–orbit coupling or phonons, as the bare bands' conductivity masses, averaged over each edge's carriers at 300 K", "program": "The DFT code and BoltzTraP2 26.3.1"}, "notes": ["A carrier's mass is the harmonic mean over directions.", "The distance to the next band is the least at one k-point, among the states within 0.1 eV of the edge.", "The moments are held in their order, which a real crystal may have lost at 300 K. Another order, even of nearly the same energy, can halve or double a heavy mass.", "Values are capped at 50 mₑ. A heavier mass is only rough, and the interpolation's noise can make it far too light.", "These masses can depend strongly on the U, and with the same U two codes differed by a quarter in one of our tests. Real carriers in such a crystal may hop as small polarons, which are left out.", "The remaining notes are on the crystal's structure and ground state.", "A real form can lie above another if it is made at high pressure or temperature. DFT can also misrank two forms, as r²SCAN puts rutile above anatase, and hcp Co above bcc.", "r²SCAN+U can choose the wrong magnetic order, or give one to a crystal that really has none."], "caution": "Some of these results are doubtful; see the notes after them.", "structure": {"cell": {"a": 10.723, "b": 10.044, "c": 5.602, "beta": 119.07}, "sites": [["Ba", "4a", 0, 0.1831, 0], ["Cu", "4a", 0.1891, 0.4039, 0.6271], ["Fe", "4a", 0.3137, 0.1106, 0.8532], ["F", "4a", 0.0093, 0.3182, 0.5206], ["F", "4a", 0.1269, 0.4239, 0.2353], ["F", "4a", 0.1301, 0.046, 0.7508], ["F", "4a", 0.2638, 0.2764, 0.971], ["F", "4a", 0.266, 0.1976, 0.5172], ["F", "4a", 0.3718, 0.4586, 0.7259], ["F", "4a", 0.3728, 0.0463, 0.2291]], "relaxed_in": "r²SCAN+U (U = 2.5 eV on Fe)", "starting_structure": "a calculated one from the Open Quantum Materials Database"}, "values": {"electron_mass_mₑ": "over 50", "electron_masses_by_direction_mₑ": {"at 8° from the normal to the bc plane": 38, "at 8° from c": "over 50", "along b": "over 50"}, "electron_density_of_states_mass_mₑ": 18, "effective_density_of_conduction_states_at_300_K_per_cm3": 1.9e+21, "distance_to_the_next_conduction_band_of_its_spin_eV": 0.0, "hole_mass_mₑ": "over 50", "hole_masses_by_direction_mₑ": {"along c": 20, "along b": "over 50", "normal to the bc plane": "over 50"}, "hole_density_of_states_mass_mₑ": 25, "effective_density_of_valence_states_at_300_K_per_cm3": 3.2e+21, "distance_to_the_next_valence_band_of_its_spin_eV": 0.0}, "ground_state": {"method": "r²SCAN+U", "program": "dft", "energy_above_hull_meV_per_atom": 11, "magnetic_order": "antiferromagnetic"}, "notes_on_the_results": {"notes": ["Electrons: 37.8 mₑ at 8° from the normal to the bc plane, 55 at 8° from c and 150 along b, with a harmonic mean of 58. Their density-of-states mass, with all bands and valleys, is 18.1 mₑ. At the edge's own wavevector, the next band of its spin lies 0.06 eV higher. Among the states within 0.1 eV of the edge, that vertical distance falls to zero.", "Holes: 20.4 mₑ along c, 2000 along b and 3800 normal to the bc plane, with a harmonic mean of 60. Their density-of-states mass, with all bands and valleys, is 25.2 mₑ. At the edge's own wavevector, the next band of its spin lies 0.01 eV lower. Among the states within 0.1 eV of the edge, that vertical distance falls to zero.", "The gap of these bands, 1.42 eV, is well under HSE06's, 3.91, but HSE06 can overstate the gaps of such compounds, so either may be the nearer.", "The magnetic cell is twice as large as the crystal's primitive cell. That folds the bands, so the next band can be the same one, brought from another wavevector.", "A check of the slopes at some points suggests that the interpolation makes the electrons about 8% too heavy.", "The remaining notes are on the crystal's structure and ground state.", "The crystal lies 11 meV per atom above another structure of this formula, one from the Materials Project in space group C2.", "The crystal has moments on Cu, which has no U, and in our tests on such compounds the gap in r²SCAN+U was typically a third of HSE06's."], "on_the_method": {"known_error": "We have no test on magnets or on bands as narrow as its electrons' and holes', whose masses depend strongly on the functional and the U, and whose real carriers often hop as small polarons."}}, "run_times": {"this_property": ["r²SCAN+U single point with band energies, 7 runs (40 atoms, 84 k-points, spin-polarised): from 87 s (bands at 1 k-point) to 13 min (bands at 160 k-points) on 16 vCPUs, summing to 35 min.", "BoltzTraP2, band interpolation and Boltzmann transport (40 atoms, 24 bands, 38 irreducible k-points): 6 s on 4 vCPUs (AMD EPYC).", "Together these used 9.4 vCPU-hours."]}}